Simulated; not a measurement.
{"formula": "K2CdGeTe4", "space_group": "I-42m", "property": "Bader charges", "method": {"name": "r²SCAN+rVV10, with Bader's analysis of the density", "program": "our DFT code", "known_error": "In our tests on over 100 crystals, our DFT code's and VASP's mean charges of an element differed by 0.01 e in the median, and by about 0.3 e at most, in perchlorates, where our DFT code's match a calculation with all the electrons."}, "notes": ["A Bader charge is not an oxidation state: in a salt it's usually smaller, and in an alloy it also counts how the atoms share the space.", "Our own script averages the atoms' charges, and gives any maximum of the density on a bond between two like atoms of a non-metal or metalloid to those atoms.", "The values leave out spin–orbit coupling.", "The remaining notes are on the crystal's structure and ground state.", "Without spin–orbit coupling, a narrow gap in r²SCAN+rVV10 of a compound of Sb, Te, Hg or Tl can be too wide as well as too narrow.", "With spin–orbit coupling a gap in r²SCAN+rVV10 is usually too narrow, so it needn't be nearer the real one than the gap without."], "structure": {"cell": {"a": 8.519, "c": 7.214}, "sites": [["K", "4c", 0, 0.5, 0], ["Cd", "2a", 0, 0, 0], ["Ge", "2b", 0, 0, 0.5], ["Te", "8i", 0.1709, 0.1709, 0.2759]], "relaxed_in": "r²SCAN+rVV10", "starting_structure": "a calculated one, made by putting other elements into a structure from the Materials Project or the Crystallography Open Database and relaxing it with the learned potential PET-OMat"}, "values": {"mean_charges_e": {"K": 0.79, "Cd": 0.6, "Ge": 0.46, "Te": -0.66}, "mean_basin_volumes_Å3": {"K": 21.4, "Cd": 22.8, "Ge": 19.6, "Te": 44.1}}, "ground_state": {"method": "r²SCAN+rVV10", "program": "our DFT code", "energy_above_hull_meV_per_atom": 0, "magnetic_order": "none"}, "run_times": {"this_property": ["Our DFT code, r²SCAN+rVV10 single point with Bader charges (8 atoms, 144 k-points): 28 s on 4 vCPUs (Intel Xeon)."]}}